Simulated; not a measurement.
{"formula": "CuMg7O8", "space_group": "P4/mmm", "property": "Bader charges", "method": {"name": "r²SCAN, with Bader's analysis of the density", "program": "our DFT code", "known_error": "In our tests on over 100 crystals, our DFT code's and VASP's mean charges of an element differed by 0.01 e in the median, and by about 0.3 e at most, in perchlorates, where our DFT code's match a calculation with all the electrons."}, "notes": ["Sites are numbered by element in the order of the structure's list, and are given only where an element's atoms differ by 0.05 e or more.", "A Bader charge is not an oxidation state: in a salt it's usually smaller, and in an alloy it also counts how the atoms share the space.", "Our own script averages the atoms' charges, and gives any maximum of the density on a bond between two like atoms of a non-metal or metalloid to those atoms.", "Electrons between the atoms, as in an electride, count as an atom's unless the density has a maximum there.", "The remaining notes are on the crystal's structure and ground state.", "Without a U, r²SCAN can turn an insulating oxide or halide with moments into a metal.", "r²SCAN can give a metal moments that are too large, or that the real one lacks, and can choose the wrong order."], "caution": "The crystal's structure or ground state is in some doubt; see the notes after the results.", "structure": {"cell": {"a": 4.211, "c": 8.381}, "sites": [["Cu", "1a", 0, 0, 0], ["Mg", "1b", 0, 0, 0.5], ["Mg", "1c", 0.5, 0.5, 0], ["Mg", "1d", 0.5, 0.5, 0.5], ["Mg", "4i", 0, 0.5, 0.248], ["O", "2e", 0, 0.5, 0.5], ["O", "2f", 0, 0.5, 0], ["O", "2g", 0, 0, 0.2507], ["O", "2h", 0.5, 0.5, 0.2492]], "relaxed_in": "r²SCAN", "starting_structure": "a calculated one, made by putting other elements into a structure from the Materials Project or the Crystallography Open Database and relaxing it with the learned potential PET-OMat"}, "values": {"mean_charges_e": {"Cu": 1.1, "Mg": 1.74, "O": -1.66}, "charges_of_unlike_sites_e": {"O1": -1.74, "O2": -1.54, "O3": -1.64, "O4": -1.74}, "mean_basin_volumes_Å3": {"Cu": 8.7, "Mg": 4.5, "O": 13.6}}, "ground_state": {"method": "r²SCAN", "program": "our DFT code", "energy_above_hull_meV_per_atom": 23, "magnetic_order": "ferromagnetic", "kind_of_order_is_decided_in_this_method": false}, "notes_on_the_results": {"notes": ["The remaining notes are on the crystal's structure and ground state.", "The magnetic order is undecided, since the lowest states are too close to rank with confidence.", "The Cu ions lie on a symmetry axis and, by a rough count from the net moment, may have their d level partly filled, and no run started from a Jahn–Teller distortion that alternates from ion to ion. So r²SCAN could have missed a gap that needs such a distortion, or an order of the orbitals or charges.", "The ground state's Fermi level lies about 1.2 eV below a gap of about 1.9 eV, with 1 hole between them for every 16 atoms."]}, "run_times": {"this_property": ["Our DFT code, r²SCAN single point with Bader charges (16 atoms, 864 k-points, spin-polarised): 18 s on 16 vCPUs (AMD EPYC)."]}}